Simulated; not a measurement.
{"formula": "ScWB4", "space_group": "P6/mmm", "property": "relaxed structure and formation energy", "method": {"name": "r²SCAN", "program": "our DFT code", "known_error": "On alloys and other crystals with few anions or none in our tests, it missed measured formation enthalpies by 0.05 eV per atom and volumes by 1.5% on average. Its competing phases and elements may have used any of our builds. Put on one zero, their energies agreed within 0.13 meV per atom in nine of ten, but about one magnetic run in fifty ended in another state."}, "notes": ["A learned potential took the relaxation's first steps, and DFT finished it. No distortion of lower symmetry was looked for, except any that an order of spins or orbitals brings, so the crystal may be unstable against one.", "The values with spin–orbit coupling rest on a further run, with no atom moved. All the others leave it out. In our tests on six compounds, our DFT code and VASP differed by 0.01 eV per atom on average in the coupling's effect on the formation energy.", "The hull is built from a list of measured and predicted phases of these elements, in the same method. Most of those were relaxed by a learned potential and then loosely by DFT, which in a few left the potential's cell as it was.", "In our tests the cohesive energies of 22 transition metals missed by 0.4 eV per atom on average, and a compound carries its elements' errors in proportion.", "The states at the Fermi level are averaged over about 0.1 eV.", "The formation energy is relative to hcp Sc (ferromagnetic in r²SCAN, unlike the real metal; the moments lower that metal by about 40 meV per Sc atom), bcc W and α-rhombohedral B."], "values": {"formation_energy_eV_per_atom": -0.633, "energy_above_hull_meV_per_atom": 98, "cohesive_energy_eV_per_atom": 6.76, "band_gap_eV": 0.0, "states_at_fermi_level_per_eV_per_atom": 0.26, "unenhanced_sommerfeld_coefficient_mJ_per_K2_per_mol_of_atoms": 0.62, "density_g_per_cm3": 8.21, "volume_Å3_per_atom": 9.17, "magnetic_order": "none", "formation_energy_with_spin_orbit_eV_per_atom": -0.622, "band_gap_with_spin_orbit_eV": 0.0, "states_at_fermi_level_with_spin_orbit_per_eV_per_atom": 0.27, "dimensions_of_bonding": 3, "is_polar": false, "nearest_neighbours_Å": {"B–B": 1.77, "W–B": 2.41, "Sc–B": 2.49}, "neighbours": {"Sc": "12 B at 2.49 Å, 6 Sc at 3.06 Å and 2 W at 3.38 Å", "W": "12 B at 2.41 Å, 6 W at 3.06 Å and 2 Sc at 3.38 Å", "B": "3 B at 1.77 Å, 3 W at 2.41 Å and 3 Sc at 2.49 Å"}, "lowest_mixture_of_other_formulas": [{"formula": "Sc2WB6", "space_group": "R-3m", "share_of_atoms": 0.75, "formation_energy_eV_per_atom": -0.853, "structure_is_from": "our own calculations"}, {"formula": "WB2", "space_group": "P6_3/mmc", "share_of_atoms": 0.25, "formation_energy_eV_per_atom": -0.367, "structure_is_from": "our own calculations"}], "energy_above_that_mixture_meV_per_atom": 98}, "structure": {"cell": {"a": 3.064, "c": 6.77}, "sites": [["Sc", "1a", 0, 0, 0], ["W", "1b", 0, 0, 0.5], ["B", "4h", "1/3", "2/3", 0.2588]], "relaxed_in": "r²SCAN", "before_relaxation": {"source": "a calculated one from the Open Quantum Materials Database", "space_group": "P6/mmm", "cell": {"a": 3.07, "c": 6.787}, "sites": [["Sc", "1a", 0, 0, 0], ["W", "1b", 0, 0, 0.5], ["B", "4h", "1/3", "2/3", 0.2574]]}}, "notes_on_the_results": {"notes": ["Another structure of this formula, one from OQMD in space group Immm, lies 40 meV per atom below the crystal. That structure has a formation energy of −0.673 eV per atom and 9.1 Å³ per atom, and is listed with 6 atoms in its primitive cell. On its own mesh of k-points, that structure's gap is zero in r²SCAN.", "No lower state came from starting with parallel or opposed spins."]}, "run_times": {"relaxation_and_ground_state": ["The learned potential PET-MAD, first guess at the structure, which DFT may not use (6 atoms): 11 s on 4 vCPUs (Intel Xeon).", "Our DFT code, r²SCAN single point, 7 runs: from 4 s (6 atoms, 256 k-points, spin-polarised) to 8 s (12 atoms, 432 k-points, spin-polarised, light settings) on 4 vCPUs (AMD EPYC), summing to 45 s.", "Our DFT code, r²SCAN single point, 2 runs (12 atoms, 432 k-points, spin-polarised, light settings): 8 to 10 s each on 16 vCPUs (AMD EPYC).", "Our DFT code, r²SCAN relaxation (6 atoms, 864 k-points, 6 steps): 10 s on 4 vCPUs (AMD EPYC).", "Our DFT code, r²SCAN relaxation (6 atoms, 2,048 k-points, 4 steps): 8 s on 16 vCPUs (AMD EPYC).", "Our DFT code, r²SCAN single point with band energies (6 atoms, 1,014 k-points, bands at 300 k-points): 7 s on 4 vCPUs (AMD EPYC).", "Our DFT code, r²SCAN single point with density of states (6 atoms, 500 k-points, 4,000-point k-mesh for the density of states): 6 s on 4 vCPUs (AMD EPYC).", "Our DFT code, r²SCAN+SOC single point with density of states (6 atoms, 500 k-points, 4,000-point k-mesh for the density of states): 11 s on 16 vCPUs (AMD EPYC).", "Together these used 15 vCPU-minutes."]}}